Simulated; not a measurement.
{"material": "amorphous SiO₂/largely crystalline HfO₂ with an oxide layer of 50% Ge and 50% Lu, at 10.9×10¹⁴ cations/cm²", "family": "thinner and thicker dipole layers between amorphous silica and largely crystalline hafnia", "design": {"dopant": "Ge", "codopant": "Lu", "share": 50, "cations": 12}, "added_cations_1e14_per_cm2": {"Ge": 5.44, "Lu": 5.44}, "method": "Learned potentials made this structure. NEP89 quenched the two films, and PET-MAD relaxed them, and then, with every mass set to 25 u, melted the middle of the stack at 5000 K, held it at 3200 K for 4.5 ps, cooled it to 1400 K in 9 ps and then to 100 K, and relaxed it. r²SCAN at 500 eV (PAW, Γ point, dipole correction) then relaxed it for up to 12 steps, towards 0.12 eV/Å. Atoms tagged 0 stayed where the potentials put them, and those tagged 2 moved as one body. The undoped stacks' and crystalline oxides' values were calculated beforehand in the DFT code, with the same PAW files. A threshold shift is the vacuum step of a blank, which is the same stack with a layer of HfO₂, less this stack's. The blank's layer has as many cations as this one. What HSE06 adds to the blank is taken from a blank with eight. No cell was tested for whether bonds still join the silica to the hafnia.", "check_against_measurements": "At this dose the method failed its check. With La, Al and Y, mean shifts from the blank were 0.37 V off, where predicting no shift gives 0.29, though the three came out in the measured order. From the stack with no layer, which wasn't the check's zero, they were 0.20 V off. The measured values were interpolated or scaled from other doses, and the other elements and quantities are unchecked at this one. No measured shift was compared for Ge. No measured shift was compared for Lu.", "limits": "There is no silicon channel, gate metal or fixed charge, and the layer was put at the interface by hand. The potentials have no explicit long-range electrostatics. PET-MAD's energies favour large dipoles more than r²SCAN's do, so it probably exaggerates differences between layers. The slab's free faces can set its gap. The melt's height is fixed by an assumed volume for each oxide, which the added thickness mostly repeats.", "note": "This is one small glass. Its step scatters from glass to glass by 0.6 to 1.2 V, depending on the layer, so only the mean of many is a prediction. A state's shares are as the DFT code divides it among the atoms, and another division would give other shares.", "zero_of_the_shifts": "The blank only adds HfO₂ to HfO₂, which should shift nothing, yet its vacuum step lies 0.41 ± 0.05 V from that of the stack with no layer, for an unknown cause. So the zero of these shifts is unsure by about that much, and those from the blank were mostly more negative than the measured ones. This layer's mean shift is negative from the blank and positive from the stack with no layer, so the calculation doesn't show which way it moves a threshold.", "threshold_shift_of_all_cells_V": {"mean": -0.181, "standard_error": 0.082, "cells": 127, "mean_from_the_stack_with_no_layer": 0.219}, "r2SCAN": {"vacuum_step_hafnia_less_silica_eV": -1.804, "slab_gap_eV": 3.881, "highest_filled_state_shares": {"O": 0.89, "Si": 0.03, "Hf": 0.0, "Ge": 0.0, "Lu": 0.08}, "lowest_empty_state_shares": {"O": 0.6, "Si": 0.01, "Hf": 0.14, "Ge": 0.21, "Lu": 0.04}, "threshold_shift_V": 0.736, "largest_force_left_eV_per_angstrom": 0.088, "dopants": {"Ge": {"effective_coordination_number": 4.15, "oxygen_bond_angstrom": 1.785, "share_of_its_oxygens_on_Si": 0.17, "share_of_its_oxygens_on_Hf": 0.58}, "Lu": {"effective_coordination_number": 5.34, "oxygen_bond_angstrom": 2.208, "share_of_its_oxygens_on_Si": 0.36, "share_of_its_oxygens_on_Hf": 0.48}}, "Si_O_Si_bridges": 42, "oxygens_on_one_Si": 12, "O_O_bonds": 0}, "structure_from_the_learned_potentials": {"cell_angstrom": [10.5, 10.5, 30.0], "elements": "O O Si O Si O Si O O O O Si O Si O O Si O O O O O O Si O O O O Si O O O Si Si Si O O Si O O Si O Si O O Si Si O O Si O Si Si O Si Si O O O O O O O O O O O Si O O Si Si Hf O O Hf O Hf Hf O O O O O O Hf O Hf O O O O O Hf Hf O Hf Hf O O Hf Hf O O Hf Hf Hf O O Hf O Hf O O O O O O Hf Hf O O O Hf O Hf O O O O O O O O O O O O Hf O O O Hf Hf O Ge Ge Lu Lu Ge O O O O O Ge O O O Lu Lu O O Lu Lu O Ge O Ge O O O O O O O O", "tags": "111000110001001010101111110011110111101001001100010100001011100110110101222222112212222211212222122111211211212111222212121211211121111121121121111111111111111111111111111111111", "positions_angstrom": [[9.121, 4.715, 9.149], [3.286, 5.494, 9.732], [0.618, 6.137, 10.874], [10.055, 2.446, 8.847], [4.059, 4.326, 5.897], [10.076, 6.903, 7.689], [3.336, 6.456, 11.039], [2.396, 2.218, 12.395], [9.13, 8.247, 5.81], [6.52, 6.773, 7.652], [8.006, 0.011, 5.742], [4.54, 9.17, 10.63], [5.602, 4.932, 5.831], [1.937, 6.441, 5.589], [1.08, 7.128, 9.635], [5.473, 0.71, 6.48], [8.145, 6.952, 10.913], [7.048, 4.171, 7.884], [3.951, 5.568, 14.574], [9.766, 10.467, 7.595], [8.748, 0.589, 10.074], [5.644, 8.3, 9.821], [4.232, 0.091, 9.878], [3.157, 1.257, 9.403], [3.405, 2.884, 9.628], [9.675, 6.624, 11.358], [3.003, 5.303, 5.051], [2.064, 6.485, 7.214], [8.927, 0.89, 11.656], [7.022, 3.354, 10.533], [1.328, 4.136, 8.378], [4.412, 5.788, 12.027], [3.913, 1.186, 6.324], [4.994, 9.459, 13.811], [7.542, 4.448, 9.439], [1.21, 10.288, 12.739], [1.912, 6.229, 11.866], [9.46, 9.825, 6.105], [7.159, 5.788, 10.28], [7.665, 1.368, 7.937], [1.809, 9.397, 5.846], [8.154, 7.938, 9.616], [6.841, 5.403, 6.828], [6.835, 9.361, 7.856], [8.827, 9.949, 12.293], [0.009, 3.903, 9.267], [6.793, 7.977, 8.711], [0.389, 10.054, 5.321], [3.007, 0.001, 5.614], [1.365, 1.17, 11.816], [3.948, 2.685, 5.605], [2.903, 4.226, 8.808], [1.074, 7.456, 8.05], [0.328, 6.162, 5.284], [9.141, 1.09, 8.611], [9.542, 6.713, 6.162], [10.383, 8.419, 14.424], [3.537, 4.511, 7.378], [8.044, 0.972, 17.674], [3.676, 2.646, 14.922], [0.552, 4.504, 10.686], [3.166, 1.264, 7.769], [1.465, 8.93, 7.409], [1.18, 4.459, 13.937], [3.373, 8.042, 10.718], [2.218, 7.992, 5.084], [10.329, 1.708, 11.778], [6.937, 3.198, 12.181], [8.254, 5.712, 6.049], [1.819, 0.842, 10.243], [6.946, 0.243, 6.986], [0.437, 9.952, 14.135], [9.874, 8.83, 24.512], [2.87, 2.332, 22.943], [8.119, 4.736, 24.938], [8.123, 0.922, 23.423], [9.869, 2.335, 22.94], [4.621, 0.922, 23.426], [4.527, 5.312, 19.013], [8.065, 1.085, 21.211], [2.871, 7.58, 22.926], [1.122, 9.974, 24.944], [7.912, 6.3, 21.062], [8.125, 9.979, 24.944], [9.873, 5.053, 23.124], [6.373, 8.831, 24.516], [6.371, 10.307, 23.134], [1.124, 6.168, 23.406], [5.801, 3.836, 19.722], [8.394, 3.472, 20.289], [4.619, 9.978, 24.949], [0.105, 9.424, 17.466], [9.877, 7.581, 22.924], [2.873, 3.586, 24.524], [6.372, 3.589, 24.52], [8.12, 2.293, 24.895], [2.76, 2.293, 20.834], [9.871, 3.587, 24.522], [9.874, 10.307, 23.128], [9.925, 3.178, 15.836], [6.714, 7.369, 17.019], [8.428, 5.337, 19.234], [4.624, 2.291, 24.9], [4.619, 1.613, 21.365], [6.428, 7.644, 20.711], [1.122, 0.921, 23.422], [9.886, 2.236, 20.877], [1.387, 6.272, 21.316], [1.122, 7.532, 24.882], [1.263, 10.4, 18.869], [1.123, 4.73, 24.94], [9.917, 7.755, 16.515], [4.689, 6.388, 21.14], [4.603, 8.836, 20.174], [6.372, 5.054, 23.118], [8.125, 7.538, 24.877], [6.368, 2.333, 22.939], [2.874, 5.051, 23.126], [2.906, 7.675, 20.781], [8.123, 6.171, 23.404], [9.679, 0.357, 14.62], [4.624, 4.735, 24.94], [1.545, 10.244, 15.333], [2.872, 8.829, 24.514], [1.158, 1.099, 21.273], [3.121, 2.474, 16.893], [1.118, 2.288, 24.897], [7.709, 4.286, 17.609], [0.878, 3.558, 20.781], [3.026, 1.006, 19.306], [6.374, 7.584, 22.925], [1.641, 9.004, 20.143], [10.432, 5.315, 19.034], [3.69, 8.917, 14.608], [6.544, 2.759, 15.476], [9.85, 0.71, 19.431], [4.626, 7.537, 24.877], [6.255, 1.024, 19.373], [6.431, 2.422, 20.892], [2.872, 10.305, 23.13], [2.686, 6.368, 19.2], [5.741, 9.043, 17.435], [4.623, 6.17, 23.405], [4.686, 10.187, 18.579], [7.551, 9.143, 19.861], [3.233, 5.962, 16.086], [1.417, 5.125, 19.971], [8.234, 8.781, 13.807], [9.908, 1.115, 16.548], [0.55, 4.493, 15.503], [6.811, 6.088, 15.462], [9.902, 5.809, 15.737], [2.923, 9.547, 17.604], [6.102, 8.366, 14.199], [4.867, 9.515, 12.189], [2.61, 9.014, 15.967], [7.348, 4.454, 13.148], [2.072, 4.578, 16.54], [7.813, 1.856, 12.394], [3.004, 4.08, 13.092], [8.041, 4.38, 15.442], [4.502, 6.438, 17.201], [2.005, 7.336, 16.12], [5.938, 6.241, 13.481], [6.337, 2.601, 17.668], [2.988, 4.055, 19.829], [5.298, 2.118, 14.423], [5.496, 0.406, 14.331], [8.027, 0.232, 19.327], [8.594, 6.967, 17.895], [1.339, 1.635, 17.429], [7.474, 7.342, 12.322], [4.412, 3.824, 17.574], [6.321, 6.506, 18.974], [4.635, 1.226, 17.131], [8.19, 8.48, 15.979], [5.394, 2.865, 12.791]]}, "structure_after_r2SCAN": {"cell_angstrom": [10.5, 10.5, 30.0], "elements": "O O Si O Si O Si O O O O Si O Si O O Si O O O O O O Si O O O O Si O O O Si Si Si O O Si O O Si O Si O O Si Si O O Si O Si Si O Si Si O O O O O O O O O O O Si O O Si Si Hf O O Hf O Hf Hf O O O O O O Hf O Hf O O O O O Hf Hf O Hf Hf O O Hf Hf O O Hf Hf Hf O O Hf O Hf O O O O O O Hf Hf O O O Hf O Hf O O O O O O O O O O O O Hf O O O Hf Hf O Ge Ge Lu Lu Ge O O O O O Ge O O O Lu Lu O O Lu Lu O Ge O Ge O O O O O O O O", "tags": "111000110001001010101111110011110111101001001100010100001011100110110101222222112212222211212222122111211211212111222212121211211121111121121121111111111111111111111111111111111", "positions_angstrom": [[9.194, 4.738, 9.065], [3.313, 5.505, 9.73], [0.684, 6.136, 10.866], [10.055, 2.446, 8.847], [4.059, 4.326, 5.897], [10.076, 6.903, 7.689], [3.392, 6.48, 11.035], [2.583, 2.146, 12.295], [9.13, 8.247, 5.81], [6.52, 6.773, 7.652], [8.006, 0.011, 5.742], [4.6, 9.17, 10.629], [5.602, 4.932, 5.831], [1.937, 6.441, 5.589], [1.114, 7.131, 9.627], [5.473, 0.71, 6.48], [8.217, 6.918, 10.843], [7.048, 4.171, 7.884], [4.231, 5.48, 14.496], [9.766, 10.467, 7.595], [8.797, 0.573, 10.076], [5.644, 8.255, 9.803], [4.306, 0.105, 9.896], [3.238, 1.264, 9.389], [3.523, 2.887, 9.624], [9.736, 6.629, 11.346], [3.003, 5.303, 5.051], [2.064, 6.485, 7.214], [9.074, 0.843, 11.644], [7.204, 3.278, 10.465], [1.391, 4.075, 8.405], [4.518, 5.806, 11.962], [3.913, 1.186, 6.324], [5.256, 9.41, 13.76], [7.634, 4.423, 9.392], [1.433, 10.222, 12.613], [1.972, 6.248, 11.852], [9.46, 9.825, 6.105], [7.232, 5.735, 10.26], [7.665, 1.368, 7.937], [1.809, 9.397, 5.846], [8.18, 7.918, 9.568], [6.841, 5.403, 6.828], [6.835, 9.361, 7.856], [9.008, 9.89, 12.252], [0.053, 3.89, 9.262], [6.793, 7.977, 8.711], [0.389, 10.054, 5.321], [3.007, 0.001, 5.614], [1.508, 1.128, 11.743], [3.948, 2.685, 5.605], [2.959, 4.217, 8.822], [1.074, 7.456, 8.05], [0.328, 6.162, 5.284], [9.141, 1.09, 8.611], [9.542, 6.713, 6.162], [10.687, 8.35, 14.3], [3.537, 4.511, 7.378], [8.422, 0.923, 17.509], [3.943, 2.566, 14.832], [0.569, 4.505, 10.688], [3.166, 1.264, 7.769], [1.465, 8.93, 7.409], [1.511, 4.352, 13.87], [3.404, 8.077, 10.75], [2.218, 7.992, 5.084], [10.472, 1.664, 11.763], [7.13, 3.151, 12.102], [8.254, 5.712, 6.049], [1.871, 0.844, 10.153], [6.946, 0.243, 6.986], [0.702, 9.888, 14.022], [10.294, 8.753, 24.287], [3.29, 2.256, 22.718], [8.539, 4.66, 24.713], [8.543, 0.846, 23.198], [10.289, 2.258, 22.715], [5.041, 0.846, 23.201], [4.93, 5.257, 18.812], [8.474, 1.01, 21.011], [3.291, 7.504, 22.701], [1.542, 9.898, 24.719], [8.313, 6.216, 20.86], [8.545, 9.902, 24.719], [10.293, 4.977, 22.899], [6.793, 8.755, 24.291], [6.791, 10.231, 22.909], [1.544, 6.092, 23.181], [6.19, 3.763, 19.527], [8.787, 3.389, 20.08], [5.039, 9.902, 24.724], [0.532, 9.31, 17.371], [10.297, 7.504, 22.699], [3.293, 3.509, 24.299], [6.792, 3.513, 24.294], [8.54, 2.216, 24.67], [3.173, 2.239, 20.624], [10.291, 3.51, 24.297], [10.294, 10.231, 22.903], [10.258, 3.115, 15.747], [7.094, 7.335, 16.842], [8.814, 5.265, 19.025], [5.044, 2.214, 24.675], [5.031, 1.531, 21.156], [6.829, 7.567, 20.502], [1.542, 0.845, 23.197], [10.292, 2.175, 20.652], [1.792, 6.186, 21.105], [1.542, 7.456, 24.657], [1.652, 10.343, 18.763], [1.543, 4.654, 24.715], [10.288, 7.687, 16.396], [5.096, 6.305, 20.94], [5.019, 8.751, 19.99], [6.792, 4.978, 22.893], [8.545, 7.462, 24.652], [6.788, 2.257, 22.714], [3.294, 4.974, 22.901], [3.323, 7.594, 20.574], [8.543, 6.095, 23.179], [9.971, 0.313, 14.509], [5.044, 4.658, 24.715], [1.812, 10.206, 15.222], [3.292, 8.753, 24.289], [1.57, 1.031, 21.032], [3.483, 2.421, 16.823], [1.538, 2.211, 24.672], [8.071, 4.235, 17.41], [1.287, 3.482, 20.562], [3.442, 0.975, 19.106], [6.794, 7.507, 22.7], [2.089, 8.971, 20.042], [10.819, 5.229, 18.826], [3.934, 8.868, 14.516], [6.85, 2.726, 15.31], [10.228, 0.621, 19.248], [5.046, 7.461, 24.652], [6.649, 0.945, 19.195], [6.838, 2.357, 20.685], [3.292, 10.229, 22.905], [3.07, 6.304, 18.986], [6.135, 9.005, 17.284], [5.043, 6.093, 23.18], [5.074, 10.127, 18.409], [7.963, 9.066, 19.685], [3.527, 5.921, 15.999], [1.813, 5.056, 19.744], [8.497, 8.627, 13.716], [10.3, 1.052, 16.421], [0.888, 4.423, 15.433], [7.2, 6.056, 15.288], [10.245, 5.748, 15.607], [3.294, 9.489, 17.476], [6.344, 8.313, 14.194], [5.075, 9.468, 12.151], [2.865, 8.969, 15.869], [7.56, 4.428, 13.014], [2.393, 4.536, 16.492], [7.977, 1.812, 12.391], [3.305, 3.974, 12.986], [8.382, 4.321, 15.236], [4.849, 6.429, 17.038], [2.282, 7.28, 16.027], [6.112, 6.184, 13.408], [6.724, 2.541, 17.492], [3.391, 3.994, 19.623], [5.563, 2.059, 14.333], [5.779, 0.356, 14.245], [8.411, 0.16, 19.146], [8.966, 6.911, 17.749], [1.7, 1.586, 17.337], [7.536, 7.337, 12.229], [4.814, 3.795, 17.38], [6.713, 6.436, 18.781], [5.011, 1.182, 16.977], [8.555, 8.453, 15.883], [5.587, 2.838, 12.707]]}, "run_times": ["melt and quench of 2 cells with the learned potential PET-MAD, 64 runs (177 atoms): 4,263 to 6,006 s each on 4 vCPUs (AMD EPYC).", "r²SCAN relaxation, 127 runs (177 atoms): 154 to 1,325 s each on 16 vCPUs (AMD EPYC, Intel Xeon).", "HSE06 single point, 4 runs (177 atoms): 616 to 988 s each on 16 vCPUs (AMD EPYC, Intel Xeon).", "r²SCAN relaxation (177 atoms): 655 s on 16 vCPUs (Intel Xeon)."]}